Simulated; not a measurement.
{"formula": "Zr5FeRh2", "space_group": "Pbam", "property": "relaxed structure and formation energy", "method": {"name": "r²SCAN", "program": "dft", "known_error": "On alloys and other crystals with few anions or none in our tests, it missed measured formation enthalpies by 0.05 eV per atom and volumes by 1.5% on average. Its competing phases and elements may have used any of our builds. Put on one zero, their energies agreed within 0.13 meV per atom in nine of ten, but about one magnetic run in fifty ended in another state."}, "notes": ["A learned potential took the relaxation's first steps, and DFT finished it. No distortion of lower symmetry was looked for, except any that an order of spins or orbitals brings, so the crystal may be unstable against one.", "The hull is built from a list of measured and predicted phases of these elements, in the same method. Most of those were relaxed by a learned potential and then loosely by DFT, which in a few left the potential's cell as it was.", "In our tests the cohesive energies of 22 transition metals missed by 0.4 eV per atom on average, and a compound carries its elements' errors in proportion.", "The states at the Fermi level are averaged over about 0.1 eV.", "A label such as Zr1 counts that element's sites, in the structure's order.", "The formation energy is relative to ω-Zr (lower in r²SCAN than its usual form), ferromagnetic bcc Fe and fcc Rh.", "Our list of phases has no other structure of this formula, so none was compared.", "r²SCAN puts the magnetic metals Cr, Fe and Co too low in energy beside many of their compounds, so one that has been made can seem unstable, most of all where that element is among its competing phases. In our tests, the formation energies of CoSb, Co₂P, Zr₂Co, HfCo₂, FeGe, FeSi and Cr₃Si lay about 0.1 to 0.2 eV per atom above measured ones, but those of Pt's alloys with Cr or Fe (CrPt₃, FePt, FePt₃ and Fe₃Pt) lay about as far below."], "values": {"formation_energy_eV_per_atom": -0.37, "energy_above_hull_meV_per_atom": 110, "cohesive_energy_eV_per_atom": 5.87, "band_gap_eV": 0.0, "states_at_fermi_level_per_eV_per_atom": 0.68, "unenhanced_sommerfeld_coefficient_mJ_per_K2_per_mol_of_atoms": 1.59, "density_g_per_cm3": 7.74, "volume_Å3_per_atom": 19.25, "magnetic_order": "none", "dimensions_of_bonding": 3, "is_polar": false, "nearest_neighbours_Å": {"Zr–Fe": 2.31, "Zr–Rh": 2.69}, "neighbours": {"Zr1": "4 Rh at 2.69 Å and 8 Zr (6 at 3.22 and 2 at 3.23 Å)", "Zr2": "1 Fe at 2.31 Å, 4 Rh (2 at 2.95 and 2 at 3.04 Å) and 10 Zr at 3.22 to 3.67 Å", "Zr3": "2 Fe at 2.63 Å, 3 Rh (1 at 2.81, 1 at 2.86 and 1 at 2.96 Å) and 7 Zr at 3.07 to 3.38 Å", "Fe": "6 Zr (2 at 2.31 and 4 at 2.63 Å, the nearest two 180° apart) [octahedron, uneven bonds, angles 71 to 109°]", "Rh": "9 Zr at 2.69 to 3.04 Å"}, "shortest_distances_of_other_pairs_Å": {"Rh–Rh": 3.26}, "lowest_mixture_of_other_formulas": [{"formula": "Zr7Rh3", "space_group": "P6_3mc", "share_of_atoms": 0.781, "formation_energy_eV_per_atom": -0.532, "structure_is_from": "Alexandria"}, {"formula": "ZrFe2", "space_group": "Fd-3m", "share_of_atoms": 0.188, "formation_energy_eV_per_atom": -0.199, "structure_is_from": "the Materials Project"}, {"formula": "ZrRh", "space_group": "Pnma", "share_of_atoms": 0.031, "formation_energy_eV_per_atom": -0.871, "structure_is_from": "the Materials Project"}], "energy_above_that_mixture_meV_per_atom": 110}, "structure": {"cell": {"a": 7.066, "b": 10.21, "c": 4.269}, "sites": [["Zr", "2a", 0, 0, 0], ["Zr", "4g", 0.1478, 0.2982, 0], ["Zr", "4h", 0.1806, 0.5837, 0.5], ["Fe", "2c", 0, 0.5, 0], ["Rh", "4h", 0.073, 0.8487, 0.5]], "relaxed_in": "r²SCAN", "before_relaxation": {"source": "a calculated one from the Alexandria database", "space_group": "Pbam", "cell": {"a": 6.947, "b": 10.615, "c": 4.224}, "sites": [["Zr", "2a", 0, 0, 0], ["Zr", "4g", 0.1504, 0.2929, 0], ["Zr", "4h", 0.177, 0.5835, 0.5], ["Fe", "2c", 0, 0.5, 0], ["Rh", "4h", 0.0667, 0.8408, 0.5]]}}, "notes_on_the_results": {"notes": ["No lower state came from starting with parallel or opposed spins."]}, "run_times": {"relaxation_and_ground_state": ["The learned potential PET-OMat, first guess at the structure, which DFT may not use (16 atoms): 12 s on 4 vCPUs (AMD EPYC).", "r²SCAN single point, 3 runs (16 atoms): from 21 s (120 k-points, light settings) to 60 s (36 k-points, spin-polarised) on 4 vCPUs (Intel Xeon), summing to 1.9 min.", "r²SCAN single point, 20 runs: from 8 s (16 atoms, 96 k-points, spin-polarised, light settings) to 65 s (32 atoms, 48 k-points, spin-polarised, light settings) on 16 vCPUs, summing to 8.5 min.", "r²SCAN relaxation, 5 runs: from 42 s (16 atoms, 126 k-points, 10 steps) to 3.4 min (32 atoms, 72 k-points, spin-polarised, 8 steps) on 16 vCPUs (Intel Xeon), summing to 10 min.", "r²SCAN single point with band energies (16 atoms, 144 k-points, bands at 150 k-points): 9 s on 16 vCPUs (AMD EPYC).", "Together these used 5.2 vCPU-hours."]}}